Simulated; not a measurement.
{"formula": "C15H18Cl2S2", "space_group": "C2/c", "property": "band gap", "method": {"name": "HSE06, without phonons or spin–orbit coupling, but for the values that name the coupling", "program": "dft", "known_error": "In our tests on crystals of molecules or rare-gas atoms, HSE06's gap was 2 to 4.6 eV narrower than our G₀W₀'s and 3.8 narrower than one measured band gap, though 0.3 above one edge of absorption."}, "notes": ["HSE06's band edges were sought on its k-mesh, at points where the ground state's bands lie at or near their edges, and where its own levels pointed to a narrower gap. So a place that symmetry doesn't fix is usually taken from those bands, and is only rough.", "Coordinates of k are in the reciprocal axes of the conventional cell."], "structure": {"cell": {"a": 20.371, "b": 4.982, "c": 15.929, "beta": 114.73}, "sites": [["C", "4e", 0, 0.1802, 0.25], ["C", "8f", 0.0593, 0.4076, 0.6507], ["C", "8f", 0.0689, 0.3387, 0.296], ["C", "8f", 0.0954, 0.4707, 0.7503], ["C", "8f", 0.1072, 0.1235, 0.4569], ["C", "8f", 0.1153, 0.3042, 0.3872], ["C", "8f", 0.1614, 0.3623, 0.807], ["C", "8f", 0.2047, 0.1571, 0.784], ["H", "8f", 0.005, 0.0471, 0.1983], ["H", "8f", 0.0007, 0.417, 0.6225], ["H", "8f", 0.0552, 0.1547, 0.4603], ["H", "8f", 0.0763, 0.2169, 0.633], ["H", "8f", 0.1105, 0.0874, 0.9401], ["H", "8f", 0.1496, 0.1593, 0.5258], ["H", "8f", 0.1813, 0.0434, 0.2789], ["H", "8f", 0.2065, 0.2012, 0.7178], ["H", "8f", 0.2397, 0.3498, 0.1636], ["S", "8f", 0.1909, 0.4972, 0.9159], ["Cl", "8f", 0.0834, 0.3406, 0.0833]], "relaxed_in": "r²SCAN+rVV10", "starting_structure": "a measured one from the Crystallography Open Database"}, "values": {"band_gap_eV": 4.41, "gap_type": "indirect", "valence_top_at": "near k = (1, 0.37, −0.08)", "conduction_bottom_at": "zone-boundary point k = (1, 0, 0)", "least_direct_gap_eV": 4.45, "least_direct_gap_at": "near k = (1, 0.23, 0)", "band_gap_with_spin_orbit_eV": 4.41}, "ground_state": {"method": "r²SCAN+rVV10", "program": "dft", "energy_above_hull_meV_per_atom": 107, "band_gap_eV": 3.59, "magnetic_order": "none"}, "notes_on_the_results": {"notes": ["Spin–orbit coupling doesn't change the gap in r²SCAN on this structure, and so is taken not to change HSE06's."]}, "run_times": {"this_property": ["HSE06 single point with band energies (74 atoms, 12 k-points, bands at 6 k-points): 62 s on 32 vCPUs (Intel Xeon).", "r²SCAN single point, 2 runs (74 atoms): 11 s (24 k-points) and 25 s (54 k-points) on 16 vCPUs (Intel Xeon).", "r²SCAN single point with band energies, 3 runs (74 atoms, 24 k-points): from 12 s (bands at 23 k-points) to 37 s (bands at 38 k-points) on 16 vCPUs (Intel Xeon), summing to 76 s.", "r²SCAN+SOC single point with band energies (74 atoms, 24 k-points, with a search for the band edges over many further k-points): 50 s on 16 vCPUs (Intel Xeon).", "Together these used 76 vCPU-minutes.", "Of these, the runs added for a study of the band edges with spin–orbit coupling (methods run: r²SCAN, r²SCAN+SOC) used 43 vCPU-minutes.", "A calculation may also rest on runs that weren't added for it."]}}